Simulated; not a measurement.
{"formula": "PaPuZr2N4", "space_group": "P2/m", "property": "band gap", "method": {"name": "HSE06, without phonons or spin–orbit coupling", "program": "dft", "known_error": "In our tests HSE06 left no gap in two magnets that are measured to have one of about 1 eV or more."}, "notes": ["The calculation keeps the crystal's symmetry, so it could miss a gap that needs orbitals or charges to order, or atoms to pair.", "The remaining notes are on the crystal's structure and ground state.", "Few compounds of Pa have been made, so a missing competing phase is likelier than usual.", "A partly filled 5f shell has several states in r²SCAN, and a calculation can end in one that is up to 0.1 eV per atom above the lowest, with another gap and another ranking of the magnetic orders. In our tests, r²SCAN's volumes for metals with moments on plutonium ran from 6% too small to 10% too large.", "The ground state's moments on plutonium are the spins alone, without the orbital moments that spin–orbit coupling brings. The real moments on plutonium, and their order, may be quite different, and in many such metals they vanish.", "DFT can miss strong correlation in the 5f bands of protactinium and plutonium, so the real states at the Fermi level may be quite different.", "r²SCAN can give a metal moments that are too large, or that the real one lacks, and can choose the wrong order."], "caution": "Some of these results are doubtful; see the notes after them.", "structure": {"cell": {"a": 5.741, "b": 3.316, "c": 5.967, "beta": 108.55}, "sites": [["Pa", "1a", 0, 0, 0], ["Pu", "1e", 0.5, 0.5, 0], ["Zr", "1f", 0, 0.5, 0.5], ["Zr", "1g", 0.5, 0, 0.5], ["N", "2m", 0.2332, 0, 0.7219], ["N", "2n", 0.2538, 0.5, 0.2773]], "relaxed_in": "r²SCAN", "starting_structure": "a calculated one from the Alexandria database"}, "values": {"band_gap_eV": 0.0}, "ground_state": {"method": "r²SCAN", "program": "dft", "energy_above_hull_meV_per_atom": 19, "band_gap_eV": 0.0, "band_gap_with_spin_orbit_eV": 0.0, "magnetic_order": "antiferromagnetic"}, "notes_on_the_results": {"notes": ["HSE06's state is the lower of two that were found with the d or f orbitals filled differently, by 2 meV per atom."]}, "run_times": {"this_property": ["HSE06 single point with band energies, 2 runs (16 atoms, 72 k-points, bands at 12 k-points, spin-polarised): 16 min to 1.9 h each on 16 vCPUs (Intel Xeon).", "PBEsol+U single point, 3 runs (16 atoms, 18 k-points, spin-polarised): 25 to 51 s each on 4 vCPUs (Intel Xeon), summing to 1.8 min.", "PBEsol+U search for the lowest filling of the orbitals (16 atoms, 18 k-points, spin-polarised, light settings): 5.2 min on 4 vCPUs (Intel Xeon).", "HSE06 single point with band energies, with its SCF unconverged, 2 runs (16 atoms, 72 k-points, bands at 12 k-points, spin-polarised): 3.3 to 10 min each on 16 vCPUs.", "Together these used 40 vCPU-hours."]}}